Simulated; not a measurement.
{"formula": "SrLaCuO4", "space_group": "I4mm", "property": "orbital make-up of the electronic states", "method": {"name": "r²SCAN, with Löwdin's projections of the states", "program": "our DFT code", "known_error": "In our tests on 61 crystals, our DFT code and VASP agreed within 0.05 eV on a centre and 1 point on a share nine times in ten, but another choice of orbitals often changes a share by 10 to 60% of itself, and typically moves a centre by 0.1 eV, or by 0.3 for an early metal's d and 0.7 for a metal's p."}, "notes": ["Our DFT code projects the states on free atoms' orbitals, made orthogonal by Löwdin's method, and our own script averages over energy, so counts and shares are approximate.", "A shell's centre is the mean energy of the middle 80% of its filled states, over all its element's atoms, and its marks are the means around their 10% and 90% points. Its count includes its share of the bonds, so a formally empty shell has one too.", "What a shell has below the lowest energy that is counted, as in the 2s bands of N, O and F, is left out, so its count can be short.", "Energies are from the valence-band top, and states are counted down to −12 eV. A shell may have gaps between its marks, so its centre is a mean and needn't be a level. Weight in a distant band can pull a mark far out, and the centre too.", "The shares of the highest filled and the lowest empty state are means over any states that are degenerate with them. Those within 0.3 eV can differ, since a flatter band nearby can outweigh that state.", "The rest of the states lies in shells that aren't named, such as most elements' outer s, or in no orbital, as between the atoms. Most metals' empty p shells aren't projected on, so their neighbours' counts and shares take in part of that weight.", "The empty d shell of Sr is projected on for the shares, and not for the counts.", "The d shells of Sr and La are wide enough to take in part of the neighbours' states, so their weight in the filled states can be too high.", "The f shell of La is empty in the free atom, so its count is mixed in from other states, and its weight in the filled states depends much on the projection.", "The remaining notes are on the crystal's structure and ground state.", "r²SCAN can choose the wrong magnetic order, or give one to a crystal that really has none."], "caution": "The crystal's structure or ground state is in some doubt; see the notes after the results.", "structure": {"cell": {"a": 3.841, "c": 12.446}, "sites": [["Sr", "2a", 0, 0, 0], ["La", "2a", 0, 0, 0.279], ["Cu", "2a", 0, 0, 0.6364], ["O", "2a", 0, 0, 0.4691], ["O", "2a", 0, 0, 0.8027], ["O", "4b", 0, 0.5, 0.1441]], "relaxed_in": "r²SCAN", "starting_structure": "a calculated one from the Materials Project"}, "values": {"filled_shells": {"La 5d": {"electrons_per_atom": 1.2, "centre_eV": -2.83, "lower_mark_eV": -5.0, "upper_mark_eV": -1.5}, "La 4f": {"electrons_per_atom": 0.2, "centre_eV": -2.03, "lower_mark_eV": -4.4, "upper_mark_eV": -1.1}, "Cu 3d": {"electrons_per_atom": 8.9, "centre_eV": -3.68, "lower_mark_eV": -5.5, "upper_mark_eV": -1.4}, "O 2p": {"electrons_per_atom": 5.0, "centre_eV": -2.44, "lower_mark_eV": -5.1, "upper_mark_eV": -1.0}}, "shares_within_0.3_eV_of_the_valence_band_top_percent": {"O 2p": 70, "Cu 3d": 25, "the rest": 4}, "shares_within_0.3_eV_of_the_conduction_band_bottom_percent": {"O 2p": 48, "Cu 3d": 43, "La 5d": 2, "Sr 4d": 1, "La 4f": 1, "the rest": 5}, "shares_of_the_highest_filled_state_percent": {"O 2p": 72, "Cu 3d": 25, "the rest": 3}, "shares_of_the_lowest_empty_state_percent": {"Cu 3d": 45, "O 2p": 44, "La 5d": 3, "Sr 4d": 2, "the rest": 5}}, "ground_state": {"method": "r²SCAN", "program": "our DFT code", "energy_above_hull_meV_per_atom": 0, "magnetic_order": "antiferromagnetic"}, "notes_on_the_results": {"notes": ["The remaining notes are on the crystal's structure and ground state.", "Without a U, the gap in r²SCAN of a compound with moments on an open d shell can be several times too narrow."]}, "run_times": {"this_property": ["Our DFT code, r²SCAN single point with density of states, 2 runs (14 atoms, 6×6×6 k-mesh, 1,210-point k-mesh for the density of states, spin-polarised): 52 to 57 s each on 16 vCPUs.", "Of these, the runs added for the analysis of the shells (methods run: r²SCAN) used 14 vCPU-minutes.", "Of these, the runs added for the analysis of the band edges (methods run: r²SCAN) used 15 vCPU-minutes.", "A calculation may also rest on runs that weren't added for it."]}}